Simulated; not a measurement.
{"material": "amorphous Al₅₇Hf₄₃ oxynitride with 5% N", "family": "amorphous high-κ oxides", "design": {"base": "Hf", "second": "Al", "second_percent": 57, "third": null, "third_percent": 0, "fourth": null, "fourth_percent": 0, "nitrogen": 5}, "nominal_atomic_percent": {"Al": 21.32, "Hf": 16.09, "N": 3.13, "O": 59.46}, "method": "One cell of this glass, which learned potentials quenched from the melt and DFT then relaxed. One cell's values scatter about the glass's. Springs kept the hot anions from pairing. So fast a quench leaves more disorder than a real glass has, and the composition may really crystallise or unmix. VASP then calculated the cells in r²SCAN+rVV10 at one k-point, without spin. A cell counts as relaxed if no force is over 0.15 eV/Å. A learned potential proposes how the ions follow a strain or a field, and directions in which it slides are pinned. That can leave one cell's modulus a fifth too high. The moduli are Voigt's averages, an upper bound. Neighbours are counted within 1.32 times the cation's usual distance to its three nearest anions, and their means are over the cations. The mean bond length averages each kind of bond's median. The formation energy is from the elements' crystals and molecules, whose runs had their own cutoff and k-meshes, with no correction. The electrons' responses are plain r²SCAN's. The spectrum is of independent electrons on a finer mesh, with the empty bands raised by HSE06's shift. Tauc's line is fitted where α is 30,000 to 200,000 per cm, and no gap is given where it ends well below the cells' lowest transitions. The index is at 633 nm, from ε∞ in a finite field, with that spectrum's dispersion.", "check_against_measurements": {"summary": "Against measurements on dense films and bulk glasses of oxides and oxynitrides, this method's mean error, and its root-mean-square error in a change, were: density 1% low and 5% (45 cases); Young's modulus 18% low and 21% (29 cases); index 1% high and 3% (34 cases); dielectric constant κ 3% low and 37% (76 cases); Tauc gap 13% low and 23% (31 cases, and 1 with no value). Over amorphous materials of all sorts, they were 1% high and 2% for 50 bond lengths, and 1% high and 13% for 53 coordination numbers. No formation energy or thermal conductivity was compared.", "properties": {"density": {"bar": "met", "least_change_taken_as_resolved": "12%"}, "Young's modulus": {"bar": "missed, with an error in a change of 21% (23% among films), against a bar of 11% and 64% for predicting no change", "least_change_taken_as_resolved": "26%"}, "refractive index": {"bar": "missed, with an error in a change of 4.1% among films, against a bar of 3.5% and 19% for predicting no change", "least_change_taken_as_resolved": "7%"}, "dielectric constant κ": {"bar": "missed, with an error in a change of 37% (45% among films), against a bar of 15% and 90% for predicting no change", "least_change_taken_as_resolved": "57%"}, "Tauc gap": {"bar": "missed, with an error in a change of 23%, against a bar of 9% and 39% for predicting no change", "least_change_taken_as_resolved": "26%"}, "mean bond length": {"bar": "missed, with an error in a change of 2.7% among films, against a bar of 2% and 22% for predicting no change", "least_change_taken_as_resolved": "4%"}, "mean coordination number": {"bar": "missed, with an error in a change of 13% (15% among films), against a bar of 10% and 69% for predicting no change", "least_change_taken_as_resolved": "17%"}}}, "atoms_in_the_cell": {"Al": 21, "Hf": 16, "N": 3, "O": 59}, "density_g_per_cm3": 6.648, "youngs_modulus_gpa": 170.478, "mean_coordination": 5.703, "mean_bond_length_angstrom": 1.99, "formation_energy_ev_per_atom": -3.361, "static_dielectric_constant": 14.895, "refractive_index": 1.932, "tauc_gap_ev": 5.331, "bulk_modulus_gpa": 131.311, "shear_modulus_gpa": 66.405, "electronic_dielectric_constant": 3.644, "hse06_gap_between_levels_at_gamma_ev": 4.914, "failures": [], "structure_from_the_learned_potential": {"cubic_cell_side_angstrom": 10.347, "positions_angstrom": {"Al": [[3.078, 4.695, 5.679], [9.5, 8.269, 7.142], [4.479, 9.497, 4.215], [7.172, 9.976, 6.677], [8.716, 4.122, 7.987], [5.646, 3.287, 3.612], [2.139, 1.356, 5.741], [5.273, 5.809, 4.723], [2.15, 1.289, 10.332], [7.872, 2.512, 5.649], [0.879, 7.304, 1.116], [8.042, 2.226, 0.341], [3.607, 9.111, 1.62], [9.655, 9.404, 10.268], [9.355, 8.67, 3.045], [6.922, 0.691, 3.251], [5.417, 1.575, 8.854], [5.616, 6.65, 2.039], [7.121, 7.849, 4.723], [3.103, 3.129, 8.437], [2.594, 5.468, 2.54]], "Hf": [[4.898, 1.92, 6.029], [4.912, 7.86, 6.944], [10.074, 1.118, 8.458], [2.353, 2.122, 2.952], [0.258, 4.037, 4.822], [9.81, 0.358, 4.995], [5.747, 4.892, 7.923], [1.93, 8.662, 8.756], [1.913, 7.684, 4.58], [5.146, 1.352, 1.207], [3.677, 6.296, 10.128], [0.874, 5.782, 7.552], [8.275, 5.293, 2.41], [6.162, 8.582, 9.732], [8.735, 6.471, 9.8], [0.533, 3.961, 0.535]], "N": [[5.378, 10.208, 2.663], [1.112, 0.021, 9.534], [6.489, 1.944, 4.587]], "O": [[5.35, 6.783, 8.855], [1.444, 2.765, 9.311], [8.38, 0.982, 6.459], [3.546, 8.43, 5.595], [4.175, 5.672, 1.692], [2.475, 8.134, 0.508], [8.206, 7.406, 3.358], [3.108, 1.721, 7.148], [1.461, 6.84, 2.795], [0.678, 0.783, 6.609], [4.366, 5.86, 6.523], [3.119, 8.768, 3.253], [2.341, 6.601, 8.646], [6.346, 4.891, 3.353], [8.975, 0.712, 0.078], [4.304, 2.764, 2.55], [9.234, 5.104, 4.07], [9.764, 6.06, 1.216], [5.591, 7.334, 3.669], [1.462, 4.052, 2.832], [4.994, 3.035, 7.757], [9.275, 9.604, 8.272], [4.136, 4.577, 9.283], [5.601, 0.076, 9.966], [7.492, 5.1, 8.923], [5.941, 0.798, 7.328], [3.793, 1.874, 9.725], [8.447, 8.845, 5.824], [8.056, 8.375, 10.237], [1.239, 2.15, 1.309], [1.382, 5.786, 5.496], [6.506, 6.611, 5.867], [4.768, 3.855, 5.155], [10.146, 4.949, 9.196], [0.179, 7.725, 9.744], [3.871, 8.866, 8.381], [2.371, 4.321, 7.296], [3.683, 0.765, 4.832], [7.024, 1.907, 1.96], [8.471, 10.193, 3.463], [2.219, 3.082, 4.988], [8.887, 2.672, 8.98], [7.032, 6.212, 1.045], [1.216, 0.961, 4.125], [1.9, 5.479, 0.709], [6.385, 2.438, 10.033], [10.213, 8.801, 1.566], [6.628, 8.699, 7.791], [10.037, 4.135, 6.753], [3.116, 0.51, 1.406], [6.007, 9.278, 5.347], [9.376, 2.409, 4.664], [9.182, 6.664, 7.705], [3.457, 5.716, 4.164], [8.922, 3.641, 1.22], [7.379, 3.756, 6.78], [0.257, 8.826, 4.343], [4.921, 7.952, 0.927], [0.941, 8.019, 6.956]]}}, "structure_relaxed_by_dft": {"cubic_cell_side_angstrom": 10.326, "positions_angstrom": {"Al": [[3.058, 4.693, 5.671], [9.48, 8.251, 7.131], [4.469, 9.469, 4.21], [7.159, 9.957, 6.664], [8.699, 4.13, 7.971], [5.649, 3.277, 3.586], [2.13, 1.349, 5.729], [5.255, 5.786, 4.718], [2.138, 1.282, 10.322], [7.855, 2.511, 5.638], [0.888, 7.287, 1.108], [8.022, 2.23, 0.336], [3.63, 9.099, 1.629], [9.644, 9.389, 10.228], [9.341, 8.654, 3.032], [6.902, 0.674, 3.225], [5.403, 1.57, 8.824], [5.611, 6.625, 2.042], [7.111, 7.821, 4.719], [3.09, 3.119, 8.417], [2.584, 5.453, 2.536]], "Hf": [[4.883, 1.932, 6.003], [4.912, 7.84, 6.932], [10.07, 1.145, 8.454], [2.363, 2.1, 2.952], [0.262, 4.027, 4.807], [9.785, 0.361, 4.985], [5.738, 4.878, 7.915], [1.93, 8.644, 8.735], [1.91, 7.664, 4.574], [5.13, 1.374, 1.185], [3.676, 6.291, 10.108], [0.866, 5.775, 7.542], [8.263, 5.285, 2.409], [6.139, 8.569, 9.714], [8.714, 6.468, 9.79], [0.517, 3.961, 0.541]], "N": [[5.356, 10.174, 2.631], [1.105, 0.003, 9.539], [6.477, 1.931, 4.567]], "O": [[5.352, 6.762, 8.834], [1.412, 2.729, 9.273], [8.359, 0.984, 6.448], [3.535, 8.429, 5.605], [4.165, 5.653, 1.695], [2.482, 8.117, 0.508], [8.189, 7.387, 3.347], [3.102, 1.705, 7.134], [1.447, 6.823, 2.791], [0.675, 0.788, 6.602], [4.342, 5.847, 6.525], [3.114, 8.735, 3.251], [2.34, 6.584, 8.628], [6.336, 4.886, 3.326], [8.957, 0.718, 0.076], [4.29, 2.773, 2.547], [9.2, 5.097, 4.082], [9.76, 6.031, 1.213], [5.581, 7.311, 3.672], [1.447, 4.044, 2.836], [4.966, 3.028, 7.735], [9.282, 9.587, 8.255], [4.119, 4.56, 9.268], [5.592, 0.085, 9.938], [7.482, 5.09, 8.918], [5.927, 0.8, 7.298], [3.776, 1.874, 9.711], [8.43, 8.824, 5.812], [8.039, 8.371, 10.211], [1.254, 2.166, 1.303], [1.376, 5.764, 5.488], [6.489, 6.587, 5.87], [4.774, 3.864, 5.133], [10.126, 4.936, 9.175], [0.19, 7.697, 9.711], [3.891, 8.832, 8.408], [2.357, 4.304, 7.282], [3.67, 0.769, 4.804], [7.0, 1.913, 1.952], [8.453, 10.171, 3.449], [2.228, 3.074, 4.979], [8.863, 2.683, 8.97], [7.03, 6.211, 1.039], [1.205, 0.961, 4.116], [1.893, 5.472, 0.704], [6.366, 2.448, 10.0], [10.19, 8.771, 1.548], [6.624, 8.687, 7.779], [10.009, 4.117, 6.739], [3.11, 0.511, 1.409], [5.999, 9.253, 5.332], [9.352, 2.408, 4.65], [9.158, 6.645, 7.688], [3.437, 5.719, 4.162], [8.9, 3.631, 1.226], [7.348, 3.752, 6.771], [0.258, 8.81, 4.328], [4.917, 7.927, 0.931], [0.941, 7.992, 6.93]]}}, "run_times": ["melt and quench on the learned potential PET-MAD-S 1.6 (with VASP's single points, to correct its pressure), 6 runs (99 to 101 atoms): 4,704 to 6,705 s each on 4 vCPUs (AMD EPYC).", "r²SCAN+rVV10 relaxation in VASP, 6 runs (99 to 101 atoms): 204 to 546 s each on 16 vCPUs (AMD EPYC, Intel Xeon).", "r²SCAN response to a field in VASP, 4 runs (99 atoms): 622 to 1,329 s each on 16 vCPUs (AMD EPYC, Intel Xeon).", "r²SCAN+rVV10 force constants in VASP, 4 runs (99 atoms): 482 to 1,234 s each on 16 vCPUs (AMD EPYC, Intel Xeon).", "r²SCAN+rVV10 elastic constants in VASP, 6 runs (99 to 101 atoms): 681 to 1,773 s each on 16 vCPUs (AMD EPYC, Intel Xeon).", "HSE06 levels in VASP, 4 runs (99 atoms): 146 to 215 s each on 16 vCPUs (AMD EPYC, Intel Xeon).", "r²SCAN optical spectrum in VASP, 4 runs (99 atoms): 379 to 750 s each on 16 vCPUs (AMD EPYC, Intel Xeon)."]}